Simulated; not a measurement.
{"formula": "NdUH2Br4", "space_group": "P-6m2", "property": "refractive index and optical absorption", "method": {"name": "r²SCAN+rVV10 by independent particles, moved to HSE06's gap, without excitons, local fields, phonons or spin–orbit coupling", "program": "our DFT code", "known_error": "We have no test on magnets or with 4f electrons held in the core, and in our tests on 54 other crystals with direct gaps over 1.2 eV, it missed the refractive index measured below the gap by 3% on average."}, "notes": ["Spin–orbit coupling, which is left out, splits a partly filled f shell, and may change the gap and this spectrum markedly.", "The onsets share the error of HSE06's gap. We have no test on such magnets, and in our tests on four magnetic dioxides of actinides HSE06 missed the measured gap by 0.3 eV on average.", "The remaining notes are on the crystal's structure and ground state.", "Nd is calculated as trivalent, with its 4f electrons held in the core, so their moment and levels are left out. Its PAW file is pslibrary's, regenerated with an added f projector that was set by agreement with VASP.", "A partly filled 5f shell has several states in r²SCAN, and a calculation can end in one that is up to 0.1 eV per atom above the lowest, with another gap and another ranking of the magnetic orders.", "The ground state's moments on uranium are the spins alone, without the orbital moments that spin–orbit coupling brings. The real moments on uranium, and their order, may be quite different, or they may vanish.", "r²SCAN puts the filled 5f levels of uranium too high and the empty ones too low, so the real gap may be much wider than r²SCAN's, as it was by 1.5 to 2 eV in our tests of three dioxides. Spin–orbit coupling, which is left out, splits the 5f bands of uranium, and may change the band gap markedly.", "r²SCAN+rVV10 can choose the wrong magnetic order, or give one to a crystal that really has none."], "caution": "Some of these results are doubtful; see the notes after them.", "values": {"refractive_index_at_long_wavelengths": 2.1, "electronic_permittivity": 4.41, "refractive_index_at_589_nm": 2.23, "refractive_index_at_589_nm_by_polarisation": {"across c": 2.3, "along c": 2.08}, "birefringence_at_long_wavelengths": 0.136, "birefringence_at_589_nm": 0.247, "abbe_number": null, "onset_of_direct_absorption_at_1_per_μm_eV": 2.27, "onset_above_band_gap_eV": 0.05, "onset_of_direct_absorption_at_10_per_μm_eV": 3.22, "direct_absorption_at_589_nm_per_μm": 0, "efficiency_of_an_ideal_solar_cell_0.5_μm_thick_by_direct_absorption_percent": 16.0}, "structure": {"cell": {"a": 3.974, "c": 14.024}, "sites": [["Nd", "1a", 0, 0, 0], ["U", "1b", 0, 0, 0.5], ["H", "1c", "1/3", "2/3", 0], ["H", "1f", "2/3", "1/3", 0.5], ["Br", "2h", "1/3", "2/3", 0.3601], ["Br", "2i", "2/3", "1/3", 0.1389]], "relaxed_in": "r²SCAN+rVV10", "starting_structure": "a calculated one from the Open Quantum Materials Database"}, "ground_state": {"method": "r²SCAN+rVV10", "program": "our DFT code", "energy_above_hull_meV_per_atom": 0, "magnetic_order_without_4f_moments": "antiferromagnetic"}, "notes_on_the_results": {"notes": ["Every transition is moved up by 1.17 eV, which makes the least direct gap 2.25 eV, as in HSE06. The band gap in HSE06 is 2.22 eV, and without phonons nothing is absorbed between the two.", "The transition across r²SCAN+rVV10's least direct gap is weak: its Kane energy 2|p|²/m is 0.08 eV, as a mean over polarisations (0.13 across c and 0.00 along c). That is summed over the 2 transitions within about 0.03 eV of the lowest. No transition at that point up to 3.0 eV higher has a mean Kane energy of 1 eV.", "The polarisations' onsets lie close together: their spread, from where one reaches 1 per μm to where all do, is 0.08 eV.", "Up to 9 eV, the mean ε₂, smoothed by 0.1 eV, has peaks of 0.66 at 2.8 eV, 1.7 at 3.4 eV, 6.4 at 7.0 eV and 8.0 at 8.7 eV.", "The mean index rises by 0.0432 from 656 to 486 nm, for an Abbe number of 28.5, which doesn't count, since the crystal absorbs at or near those wavelengths.", "Sunlight (AM1.5G) offers 10.3 mA/cm² above the band gap of 2.22 eV, of which a film 500 nm thick on a mirror, with no reflection at its front, absorbs 9.1. With only the radiative loss of a perfect absorber with that gap, a film's efficiency would be 16.0%. That is as uncertain as the absorption near the edge.", "The shift exceeds the gap that it corrects, so the strength of the absorption near the edge is uncertain. Where that absorption is strong, the index is uncertain too, even at long wavelengths. In a magnet one shift for all transitions is crude, and those within an ion's own shell, which colour many such crystals, are missing. Its magnetic order, with its orbitals, has less symmetry than the given structure, and so adds to any difference between polarisations. Domains, or warmth, would average that part out. Local fields would lower the index and the absorption most for light polarised perpendicular to its layers. In our tests on four layered semiconductors, that index less the one within the layers was 0.2 to 0.6 too high, so a large birefringence may be half the real one, and a small one many times too small or of the wrong sign. With uranium, spin–orbit coupling could lower the edge by anything from almost nothing to about 1.2 eV, and no value from this spectrum is corrected for that. If p, d or f levels of uranium form a band edge, spin–orbit coupling mixes them, which can brighten a weak or forbidden transition, though not one that parity forbids. The 4f electrons of Nd are held in the core, so every transition from or to them is missing, and the real crystal can absorb light below these onsets. r²SCAN+rVV10 misplaces the f levels of uranium, so the transitions from or to them are unreliable.", "The order of its spins splits polarisations that the given structure makes alike, so the spread of the onsets is unsure, and the birefringence may owe something to that order.", "The remaining notes are on the crystal's structure and ground state.", "A further run in VASP shows that spin–orbit coupling may open, close or invert a gap in the ground state."]}, "run_times": {"this_property": ["Our DFT code, HSE06 single point with band energies, 2 runs (32 atoms, 15 k-points, bands at 5 k-points, spin-polarised): 8.0 to 9.4 min each on 32 vCPUs (AMD EPYC).", "Our DFT code, PBEsol+U single point, 2 runs (32 atoms, 9 k-points, spin-polarised): 27 s to 2.7 min each on 4 vCPUs (AMD EPYC).", "Our DFT code, PBEsol+U search for the lowest filling of the orbitals (32 atoms, 9 k-points, spin-polarised, light settings): 2.8 min on 4 vCPUs (AMD EPYC).", "Our DFT code, r²SCAN+rVV10 single point with independent-particle optics, 2 runs (32 atoms, 144 k-points, spin-polarised): 1.9 min (1 k-point for the optics, 115 empty bands) and 41 min (209 empty bands, k·p interpolation between the k-points) on 16 vCPUs (AMD EPYC).", "Together these used 21 vCPU-hours."]}}